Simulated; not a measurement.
{"material": "Pm-3m SrHg(110) on Pm-3m LiTl(110)", "family": "joints between two conductors", "design": {"substrate": "LiTl", "film": "SrHg", "fit": 1}, "method": "One abrupt interface between two stoichiometric slabs in vacuum, at 0 K, with the film strained to the substrate. Indices are on the axes of each space group's standard setting. Each crystal was relaxed beforehand in r²SCAN+rVV10 in VASP. The learned potential PET-MAD ranked its faces and endings, and with D3 chose the arrangement, and but for magnetic metals and some other magnets set the film's thinning and inner displacements and each slab's far face, which DFT holds as they are. r²SCAN+rVV10 in our DFT code (PAW, 480 eV, dipole correction) relaxed up to 6 Å on each side of the interface, and the same atoms of each slab alone, for up to three pairs of endings. The values are those of the pair with the highest work of separation less the cost of its two cuts, which is the potential's less what the bare slabs gain in DFT.", "check_against_measurements": {"summary": "The works were compared with published values for 30 pairs. The 6 pairs of solid elements, whose values rest on estimated surface energies, were 0.27 J/m² off (root mean square), but the 24 of a metal on a carbide, nitride or boride, mostly measured as liquid drops and then raised by 28% (the median by which the solid metals' calculated surface energies exceed their liquids' measured surface tensions), were 1.3 J/m² too high on average, and their differences hardly beat predicting none (1.15 against 1.26 J/m²). The work functions of 41 faces, nearly all of elements, were 0.31 eV off, and 0.11 eV too low on average. Works between other compounds, and the distance, are unchecked. About a fifth of the library was added after this comparison: most of its magnets, ordered alloys and semimetals, every crystal of over 24 atoms, and those with Pr, Nd or a noble gas.", "properties": {"work of separation": {"bar": "missed, with an error in a change of 1.18 J/m², against a bar of 0.45 and 1.44 for predicting no change", "least_change_taken_as_resolved": "1.45 J/m²"}, "contact potential": {"bar": "missed, with an error in a change of 0.41 eV, against a bar of 0.30 and 0.82 for predicting no change", "least_change_taken_as_resolved": "0.45 eV"}}}, "warnings": ["Nothing tests how far the two crystals would react in time, or whether this interface could be grown. Other faces, endings or oxygen contents can give very different values."], "substrate": {"formula": "LiTl", "space_group": "Pm-3m", "lattice_lengths_A": [3.43, 3.43, 3.43], "face": "(110)", "cells_in_the_ending": 1, "outer_planes_before_relaxing": "LiTl, LiTl at 2.4 Å", "on_the_relaxed_bare_face": "each element's outermost atom lies at a depth of 0.0 Å for Li and 0.3 Å for Tl", "bare_work_function_eV": 3.54}, "film": {"formula": "SrHg", "space_group": "Pm-3m", "lattice_lengths_A": [3.949, 3.949, 3.949], "face": "(110)", "cells_in_the_ending": 1, "outer_planes_before_relaxing": "SrHg, SrHg at 2.8 Å", "on_the_relaxed_bare_face": "each element's outermost atom lies at a depth of 0.0 Å for Sr and 0.2 Å for Hg", "note": "The lattice lengths are the unstrained crystal's, and the bare levels the strained film's.", "bare_work_function_eV": 2.94}, "fit": "3 cells of SrHg(110) on 4 of LiTl(110), with [1-11] along [001], in 66.5 Å² and 70 atoms; the film is strained by +0.3% and +0.3% in the plane and +0.0% along its normal", "values": {"work_of_separation_J_per_m2": 1.17, "shortest_distance_across_A": 2.96, "contact_potential_eV": -0.6}, "standard_errors": {}, "definitions": {"work_of_separation_J_per_m2": "The energy to part the interface into two relaxed slabs, with the film still strained.", "shortest_distance_across_A": "The shortest distance between an atom of the substrate and one of the film.", "contact_potential_eV": "The film's work function less the substrate's, on the bare faces that join."}, "search": ["the learned potential PET-MAD, with D3's dispersion, relaxed 32 placings, and has a work of separation of 1.16 J/m² for this one", "LiTl ends, before relaxing and in one cell of its face, in LiTl, LiTl at 2.4 Å", "SrHg ends, before relaxing and in one cell of its face, in SrHg, SrHg at 2.8 Å"], "other_endings": [], "bonding": "shortest distance across 2.96 Å (Hg–Li, the film's atom first); contacts within 1.17 times their covalent radii and 0.7 Å of both atoms' shortest: Hg–Li 3.0 per nm² at 2.96–2.97 Å, Hg–Tl 3.0 per nm² at 3.01–3.02 Å, Sr–Tl 9.0 per nm² at 3.25–3.64 Å, Sr–Li 6.0 per nm² at 3.36–3.39 Å", "structure": {"cell_A": [[6.86, 0.0, 0.0], [0.0, 9.701, 0.0], [0.0, 0.0, 38.4]], "symbols": "Li Tl Li Tl Li Tl Li Tl Li Tl Li Tl Li Tl Li Tl Li Tl Li Tl Li Tl Li Tl Li Tl Li Tl Li Tl Li Tl Li Tl Li Tl Li Tl Li Tl Sr Hg Sr Hg Sr Hg Sr Hg Sr Hg Sr Hg Sr Hg Sr Hg Sr Hg Sr Hg Sr Hg Sr Hg Sr Hg Sr Hg Sr Hg", "substrate_atoms": 40, "positions_from_the_learned_potential_A": [[6.85, 0.0, 7.42], [1.7, 2.43, 7.53], [6.85, 2.43, 9.98], [1.71, 0.0, 9.79], [0.0, 0.0, 12.28], [1.71, 2.43, 12.28], [6.81, 2.44, 14.68], [1.72, 0.0, 14.69], [6.8, 0.03, 17.05], [1.58, 2.4, 17.06], [6.85, 4.85, 7.42], [1.7, 7.28, 7.53], [6.85, 7.28, 9.98], [1.71, 4.85, 9.79], [0.0, 4.85, 12.28], [1.71, 7.28, 12.28], [6.85, 7.29, 14.69], [1.71, 4.85, 14.65], [0.14, 4.89, 17.04], [1.85, 7.28, 17.03], [3.42, 0.0, 7.42], [5.13, 2.43, 7.53], [3.42, 2.43, 9.98], [5.14, 0.0, 9.79], [3.43, 0.0, 12.28], [5.14, 2.43, 12.28], [3.43, 2.43, 14.7], [5.15, 0.01, 14.73], [3.51, 9.61, 17.04], [5.07, 2.5, 17.18], [3.42, 4.85, 7.42], [5.13, 7.28, 7.53], [3.42, 7.28, 9.98], [5.14, 4.85, 9.79], [3.43, 4.85, 12.28], [5.14, 7.28, 12.28], [3.49, 7.26, 14.66], [5.16, 4.85, 14.76], [3.29, 4.8, 17.01], [5.22, 7.15, 17.18], [0.57, 8.02, 30.98], [4.0, 8.01, 30.81], [2.86, 6.4, 28.13], [1.72, 9.64, 28.22], [0.57, 8.02, 25.38], [4.0, 8.02, 25.38], [2.84, 6.39, 22.57], [1.72, 9.64, 22.66], [0.5, 7.98, 19.92], [3.91, 8.07, 19.77], [2.86, 1.55, 30.98], [6.28, 1.55, 30.81], [5.15, 9.64, 28.13], [4.0, 3.17, 28.22], [2.86, 1.55, 25.38], [6.29, 1.55, 25.38], [5.16, 9.64, 22.58], [4.03, 3.19, 22.67], [2.95, 1.59, 19.93], [6.39, 1.51, 19.76], [5.14, 4.78, 30.98], [1.71, 4.78, 30.81], [0.57, 3.17, 28.13], [6.29, 6.4, 28.22], [5.14, 4.79, 25.38], [1.71, 4.79, 25.38], [0.59, 3.18, 22.56], [6.27, 6.38, 22.67], [5.13, 4.79, 19.89], [1.71, 4.78, 19.6]], "relaxed_positions_A": [[6.85, 0.0, 7.42], [1.7, 2.43, 7.53], [6.85, 2.43, 9.98], [1.71, 0.0, 9.79], [0.0, 0.0, 12.28], [1.71, 2.43, 12.28], [6.8, 2.41, 14.63], [1.72, -0.01, 14.64], [6.82, 0.05, 16.97], [1.57, 2.42, 17.01], [6.85, 4.85, 7.42], [1.7, 7.28, 7.53], [6.85, 7.28, 9.98], [1.71, 4.85, 9.79], [0.0, 4.85, 12.28], [1.71, 7.28, 12.28], [6.87, 7.29, 14.65], [1.71, 4.85, 14.63], [0.15, 4.89, 16.96], [1.86, 7.26, 16.99], [3.42, 0.0, 7.42], [5.13, 2.43, 7.53], [3.42, 2.43, 9.98], [5.14, 0.0, 9.79], [3.43, 0.0, 12.28], [5.14, 2.43, 12.28], [3.41, 2.4, 14.65], [5.15, -0.0, 14.71], [3.48, 9.61, 16.97], [5.04, 2.49, 17.04], [3.42, 4.85, 7.42], [5.13, 7.28, 7.53], [3.42, 7.28, 9.98], [5.14, 4.85, 9.79], [3.43, 4.85, 12.28], [5.14, 7.28, 12.28], [3.5, 7.28, 14.63], [5.14, 4.84, 14.72], [3.28, 4.79, 16.96], [5.25, 7.18, 17.04], [0.57, 8.02, 30.83], [4.0, 8.02, 30.66], [2.86, 6.41, 27.98], [1.72, 9.64, 28.06], [0.57, 8.03, 25.22], [4.0, 8.03, 25.22], [2.83, 6.41, 22.45], [1.71, 9.64, 22.56], [0.46, 8.0, 19.83], [3.87, 8.03, 19.58], [2.86, 1.56, 30.83], [6.28, 1.55, 30.66], [5.14, 9.64, 27.98], [4.0, 3.18, 28.06], [2.86, 1.56, 25.22], [6.29, 1.56, 25.22], [5.14, 9.64, 22.47], [4.02, 3.2, 22.55], [2.97, 1.59, 19.83], [6.41, 1.56, 19.58], [5.14, 4.79, 30.83], [1.71, 4.79, 30.66], [0.57, 3.18, 27.98], [6.29, 6.41, 28.06], [5.14, 4.79, 25.22], [1.71, 4.79, 25.22], [0.59, 3.18, 22.45], [6.27, 6.39, 22.55], [5.14, 4.8, 19.79], [1.71, 4.8, 19.47]], "largest_force_eV_per_A": 0.028}, "run_times": ["structure search with the learned potential PET-MAD and D3 (70 atoms): 64 s on 16 vCPUs (AMD EPYC).", "r²SCAN+rVV10 relaxation of a slab in our DFT code, 3 runs (30 to 70 atoms): 25 to 125 s each on 16 vCPUs (AMD EPYC, Intel Xeon).", "r²SCAN+rVV10 single point of a slab in our DFT code, 3 runs (30 to 70 atoms): 43 to 134 s each on 16 vCPUs (Intel Xeon)."]}